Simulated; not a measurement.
{"formula": "TaMnSi", "space_group": "Pnma", "property": "magnetocrystalline anisotropy and orbital moments", "method": {"name": "r²SCAN with spin–orbit coupling, in the projected form, by second variation, summed by tetrahedra, without the spins' canting", "program": "dft", "known_error": "On 20 ferromagnetic metals in our tests, given their measured structures and orders, it had the measured easy direction for 16 and the anisotropy constant within a factor of two for 10, but another order can reverse its sign. r²SCAN has no unique form for spins that can tilt. On 60 random magnets with small cells, in the DFT code but with smearing, older PAW data and coarser k-meshes, the spin–orbit part in its multicollinear form, which we trust less, differed from the projected form's by a median of 21%, and had the other sign for 6."}, "notes": ["The anisotropy field is 2K/M, the magnetic hardness is √(K/μ₀M²), and the bound on the energy product is for a coercivity as large as that field.", "With so heavy an element, second variation can be a third off a self-consistent result.", "The anisotropy is for 0 K, and includes the dipolar energy. We haven't tested the orbital moments against measurements.", "The remaining notes are on the crystal's structure and ground state.", "r²SCAN can give a metal moments that are too large, or that the real one lacks, and can choose the wrong order."], "values": {"anisotropy_constant_MJ_per_m3": 0.24, "anisotropy_energy_meV_per_magnetic_atom": 0.063, "easy_axis": "b", "hard_axis": "a", "direction_is_clear_of_the_k_point_error": true, "anisotropy_field_T": 1.1, "magnetic_hardness_parameter": 0.95, "bound_on_the_energy_product_kJ_per_m3": 67, "spin_magnetisation_T": 0.58, "orbital_moments_μB": {"spins along b": {"Ta": -0.023, "Mn": 0.074, "Si": -0.003}, "spins along c": {"Ta": -0.019, "Mn": 0.062, "Si": -0.002}}}, "structure": {"cell": {"a": 6.317, "b": 3.531, "c": 7.461}, "sites": [["Ta", "4c", 0.0353, 0.25, 0.1721], ["Mn", "4c", 0.1373, 0.25, 0.5617], ["Si", "4c", 0.264, 0.25, 0.8695]], "relaxed_in": "r²SCAN", "starting_structure": "a calculated one from the Open Quantum Materials Database"}, "ground_state": {"method": "r²SCAN", "program": "dft", "energy_above_hull_meV_per_atom": 0, "magnetic_order": "ferromagnetic"}, "notes_on_the_results": {"notes": ["Spin–orbit coupling is added to the collinear state by second variation. In r²SCAN the spin moments within atomic spheres are Ta −0.12, Mn 2.24, Si −0.05 μB.", "The easiest direction is b. Spins along c cost 0.063 meV per magnetic atom more, and along a, the hardest, 0.423. The barrier between the first two is K = 0.243 MJ/m³, to within about 0.090 from the k-points and how they are summed.", "In meV per magnetic atom, the energy along c less that along b is made of +0.070 from spin–orbit coupling in second variation with smearing, −0.028 from removing the smearing and +0.021 from the dipolar fields between the atoms (without a sample's shape). Half the change in each element's spin–orbit energy is Ta −0.027, Mn +0.120, Si −0.005. That splits what two elements cause together equally between them, and would add up to the first part if second order were exact.", "Orbital moments are means over a site's atoms, projected on orthogonalised (Löwdin) atomic orbitals, in second variation, and positive where parallel to the atom's spin.", "The dipolar part is summed over the spin density of the run without spin–orbit coupling. It leaves out each atom's field on itself, taking an atom to be all the points that lie nearest to it.", "In its projected form, r²SCAN sees the spin density only along the direction that is being tested, so a tilt of the spins away from that direction has no exchange field. Symmetry lets the spins cant when they lie along some of these directions. The projected form leaves out the energy of that canting, which can exceed the whole anisotropy, and reverse its sign.", "The finest k-mesh has 1,728 points. The directions' energies are summed on it by tetrahedra, which have no smearing but converge more slowly with the k-mesh. The density, the spin and orbital moments and the elements' shares have a Gaussian smearing of 0.1 eV. The PAW data and the cutoff, of 528 eV, are the defaults of the DFT code."]}, "run_times": {"this_property": ["r²SCAN single point (12 atoms, 216 k-points, spin-polarised): 32 s on 4 vCPUs (Intel Xeon).", "NumPy and SciPy, dipolar sum over the spin density: 6 s on 4 vCPUs (Intel Xeon).", "r²SCAN single point with force-theorem magnetic anisotropy, continued from the converged state (12 atoms, 216 k-points, 1,728-point k-mesh for the non-self-consistent bands, spin-polarised): 6.2 min on 4 vCPUs (Intel Xeon).", "Together these used 27 vCPU-minutes."]}}